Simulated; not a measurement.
{"formula": "RbCu2Br3", "space_group": "Cmcm", "property": "Seebeck coefficient against doping and temperature", "of": {"carriers": "electrons"}, "method": {"name": "Boltzmann equation at a constant relaxation time, on r²SCAN's bands with spin–orbit coupling and without rVV10", "program": "The DFT code and BoltzTraP2 26.3.1", "known_error": "In our only tests with gaps over 1 eV in r²SCAN, on three oxides and TiCoSb, whose gaps reach 2.2 eV, it fell short of all 14 measured coefficients, typically by a third."}, "notes": ["BoltzTraP2 interpolated the bands from 85 k-points that symmetry leaves distinct, and misses further points near the edges by about 1 meV.", "Each mass is that of one parabolic band with as many electrons and the same conductivity or Seebeck coefficient.", "The values without an axis are for grains of all orientations side by side.", "While one sign of carrier conducts, the coefficient depends on how the relaxation time changes with energy, and not on its length. The second set of values has scattering in proportion to the density of states, which in doped crystals missed measurements by more, nearly always falling short, and sometimes had the wrong sign.", "The highest power factor is sought among the dopings of 10¹⁷ to 10²¹ per cm³ that give the coefficient the carriers' own sign, and leave the Fermi level within 0.5 eV of the gap.", "Doping only moves the Fermi level in the static crystal's bands, which is crude at 10²¹ per cm³. Phonon drag and polarons are left out, and whether the crystal can be so doped or so heated isn't calculated.", "The remaining notes are on the crystal's structure and ground state.", "r²SCAN binds monovalent Cu in halides too weakly against divalent Cu and the metal, by 0.3 to 0.5 eV for each Cu atom in our tests against measurement. So it makes the real CuCl, CuBr and CuI unstable, and halides with less Cu too stable.", "r²SCAN+rVV10 puts Cu's and Ag's filled d levels too high, so such a compound's gap is typically 1 to 2 eV too narrow, and can close."], "caution": "Some of these results are doubtful; see the notes after them.", "structure": {"cell": {"a": 10.051, "b": 12.448, "c": 5.197}, "sites": [["Rb", "4c", 0, 0.1964, 0.25], ["Cu", "8e", 0.3294, 0, 0], ["Br", "4c", 0, 0.6115, 0.25], ["Br", "8g", 0.2089, 0.8691, 0.25]], "relaxed_in": "r²SCAN+rVV10", "starting_structure": "a calculated one from the Materials Project"}, "values": {"net_doping_per_cm3": [1e+18, 1e+19, 1e+20, 1e+21], "seebeck_coefficient_microvolt_per_K": {"300 K": [-351, -166, -47, null], "600 K": [-442, -249, -91, null], "900 K": [-496, -301, -128, null]}, "seebeck_coefficient_with_scattering_by_density_of_states_microvolt_per_K": {"300 K": [-301, -125, -26, null], "600 K": [-390, -200, -54, null], "900 K": [-442, -248, -82, null]}, "seebeck_coefficient_by_axis_microvolt_per_K": {"a": {"300 K": [-351, -166, -47, null], "600 K": [-441, -248, -90, null], "900 K": [-495, -300, -127, null]}, "b": {"300 K": [-351, -167, -48, null], "600 K": [-442, -249, -91, null], "900 K": [-496, -301, -128, null]}, "c": {"300 K": [-351, -167, -47, null], "600 K": [-442, -249, -91, null], "900 K": [-496, -301, -128, null]}}, "conductivity_over_relaxation_time_1e18_per_ohm_m_s": {"300 K": [0.083, 0.82, 7.4, null], "600 K": [0.079, 0.79, 7.2, null], "900 K": [0.076, 0.75, 7.0, null]}, "conductivity_over_relaxation_time_by_axis_1e18_per_ohm_m_s": {"a": {"300 K": [0.085, 0.84, 7.5, null], "600 K": [0.081, 0.8, 7.3, null], "900 K": [0.077, 0.77, 7.1, null]}, "b": {"300 K": [0.087, 0.86, 7.8, null], "600 K": [0.084, 0.83, 7.6, null], "900 K": [0.08, 0.79, 7.4, null]}, "c": {"300 K": [0.077, 0.76, 6.8, null], "600 K": [0.073, 0.73, 6.7, null], "900 K": [0.07, 0.7, 6.5, null]}}, "fermi_level_above_the_conduction_band_bottom_eV": {"300 K": [-0.04, 0.04, 0.22, null], "600 K": [-0.13, 0.0, 0.21, null], "900 K": [-0.25, -0.07, 0.19, null]}, "conductivity_mass_in_electron_masses": {"300 K": [0.34, 0.34, 0.38, null], "600 K": [0.35, 0.36, 0.39, null], "900 K": [0.37, 0.37, 0.4, null]}, "seebeck_mass_in_electron_masses": {"300 K": [0.33, 0.33, 0.34, null], "600 K": [0.33, 0.34, 0.35, null], "900 K": [0.34, 0.34, 0.35, null]}, "highest_power_factor_over_relaxation_time_1e10_W_per_m_K2_s": {"300 K": 2.3, "600 K": 6.4, "900 K": 11}, "doping_at_that_power_factor_per_cm3": {"300 K": 2e+19, "600 K": 4e+19, "900 K": 8e+19}, "seebeck_coefficient_at_that_power_factor_microvolt_per_K": {"300 K": -132, "600 K": -138, "900 K": -140}, "gap_of_these_bands_eV": 2.17}, "ground_state": {"method": "r²SCAN+rVV10", "program": "dft", "energy_above_hull_meV_per_atom": 5, "magnetic_order": "none"}, "notes_on_the_results": {"notes": ["The bands have a gap of 2.17 eV, against a gap of 2.19 eV without spin–orbit coupling.", "Within 0.3 eV of their bottom, the conduction bands have minima at Γ (one valley).", "A null Seebeck coefficient at one doping is where the Fermi level would lie over 0.5 eV beyond the gap, which wasn't calculated."]}, "run_times": {"this_property": ["r²SCAN single point (12 atoms, 32 k-points): 9 s on 4 vCPUs (Intel Xeon Platinum 8488C).", "r²SCAN single point (12 atoms, 120 k-points): 15 s on 16 vCPUs (Intel Xeon).", "r²SCAN single point with band energies, 2 runs (12 atoms, 32 k-points): 7 s (bands at 5 k-points) and 20 s (bands at 58 k-points) on 4 vCPUs (Intel Xeon).", "r²SCAN+SOC single point with band energies, 3 runs (12 atoms, 32 k-points): from 14 s (bands at 27 k-points) to 22 s (bands at 52 k-points) on 16 vCPUs (AMD EPYC), summing to 53 s.", "BoltzTraP2, band interpolation and Boltzmann transport (12 atoms, 18 bands, 85 irreducible k-points): 5 s on 4 vCPUs (Intel Xeon).", "BoltzTraP2, band interpolation and search for valleys (12 atoms, 18 bands, 85 irreducible k-points): 2 s on 4 vCPUs (Intel Xeon).", "Together these used 21 vCPU-minutes."]}}